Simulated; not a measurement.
{"formula": "CeFe4P12", "space_group": "Im-3", "property": "an insulator's gap by self-consistent GW, the same whatever the starting functional", "method": {"name": "QSGW, starting from the crystal as relaxed in r²SCAN", "program": "VASP 6.6.1; our DFT code", "as_run": ["QSGW, by VASP on top of our DFT code's G₀W₀, on the structure that r²SCAN relaxed in our DFT code, without spin–orbit coupling or phonons. Starting from HSE06, the levels and orbitals are iterated in both G and the screening."], "by_quantity": ["band gap, least direct gap: QSGW"], "in_general": "Quasiparticle self-consistent GW iterates the levels and orbitals until they reproduce themselves, so it doesn't depend on the starting functional. Its screening lacks the attraction between electrons and holes and is too weak, so its gaps were 0.55 eV wider than measured ones on average over 154 crystals (Großmann and colleagues, 2025). Spin–orbit coupling and phonons, which both narrow gaps, are left out. Our DFT code calculates the first step and VASP the further cycles. Our own scripts extrapolate the first step in plane waves and k-points, add the cycles' change, corrected for their coarse mesh, and interpolate onto denser bands."}, "notes": ["QSGW, by VASP on top of our DFT code's G₀W₀, on the structure that r²SCAN relaxed in our DFT code, without spin–orbit coupling or phonons. Starting from HSE06, the levels and orbitals are iterated in both G and the screening."], "caution": "Some of these results are doubtful; see the notes after them.", "structure": {"cell": {"a": 7.761}, "sites": [["Ce", "2a", 0, 0, 0], ["Fe", "8c", 0.25, 0.25, 0.25], ["P", "24g", 0, 0.151, 0.3513]], "relaxed_in": "r²SCAN", "starting_structure": "a calculated one from the Materials Project"}, "values": {"band_gap_by_QSGW_in_eV": 0.59, "least_direct_gap_by_QSGW_in_eV": 1.11}, "notes_on_the_results": {"notes": ["Band gap by QSGW: 0.59 eV, indirect, from a point near k = (0.12, 0.13, 0) to H. The least direct gap is 1.11 eV, at Γ. In r²SCAN the conduction-band bottom lies elsewhere, at a point near k = (0.46, 0, 0.32). Here k is in the reciprocal axes of the conventional cell.", "Between the two edge states HSE06 gives a gap of 1.21 eV, one step of GW from it gives 0.90 and QSGW gives 0.59.", "If the gap lies between d levels of Fe, it is among the least sure in GW, and two starts can differ by over 0.5 eV. An empty f level of Ce may form the conduction bottom. In our two tests of such gaps, CeO₂ and cubic UO₃, G₀W₀ from r²SCAN without the spin–orbit shifts lay 1.0 and 1.6 eV above the measured optical gap, which excitons and spin–orbit coupling both lower, and from HSE06 about 0.6 eV higher still. "], "on_the_method": {"caveats": ["The numerical error is about ±0.21 eV, its largest part from the wide broadening with which the cycles were run.", "An empty f level of Ce may form the conduction bottom. In our two tests of such gaps, CeO₂ and cubic UO₃, G₀W₀ from r²SCAN without the spin–orbit shifts lay 1.0 and 1.6 eV above the measured optical gap, which excitons and spin–orbit coupling both lower, and from HSE06 about 0.6 eV higher still. "], "uncertainty_of_the_calculation": {"band gap": "0.21 eV"}}}, "run_times": {"this_calculation": ["Our DFT code, G₀W₀@HSE06 quasiparticle energies with their ground state, 2 runs (17 atoms, 599 bands, 100 eV screening cutoff): 29 s (32 k-points) and 43 s (4×4×4 k-mesh) on 16 vCPUs (AMD EPYC).", "Our DFT code, G₀W₀@r²SCAN quasiparticle energies with their ground state, 3 runs (17 atoms, 2 k-points): from 24 s (599 bands, 100 eV screening cutoff) to 58 s (1,193 bands, 165 eV screening cutoff) on 4 vCPUs (Intel Xeon), summing to 2.0 min.", "Our DFT code, G₀W₀@r²SCAN quasiparticle energies with their ground state (17 atoms, 2 k-points, 2,293 bands, 260 eV screening cutoff): 20 s on 16 vCPUs (AMD EPYC)."]}}